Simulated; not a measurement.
{"material": "amorphous SiO₂/largely crystalline HfO₂ with an oxide layer of 75% Sr and 25% La", "family": "dipole layers between amorphous silica and largely crystalline hafnia", "design": {"dopant": "La", "codopant": "Sr", "share": 75}, "added_cations_1e14_per_cm2": {"La": 1.81, "Sr": 5.44}, "method": "Learned potentials made this structure. NEP89 quenched the two films, and PET-MAD relaxed them, and then, with every mass set to 25 u, melted the middle of the stack at 5000 K, held it at 3200 K for 4.5 ps, cooled it to 1400 K in 9 ps and then to 100 K, and relaxed it. r²SCAN at 500 eV (PAW, Γ point, dipole correction) then relaxed it for up to 12 steps, towards 0.12 eV/Å. Atoms tagged 0 stayed where the potentials put them, and those tagged 2 moved as one body. The undoped stacks' and crystalline oxides' values were calculated beforehand in the DFT code, with the same PAW files. A threshold shift is the vacuum step of a blank, which is the same stack with a layer of HfO₂, less this stack's.", "check_against_measurements": "This method missed its check: for six elements, differences between mean shifts were 0.32 V off, where 0.25 was allowed and predicting no change gives 0.44. That supports a large change's direction, and not its size. The other quantities are unchecked. Measured with Sr alone, in other stacks: the most negative of five caps of unknown dose (Kirsch et al., Applied Physics Letters, 2008), whose shifts were 0.25 to 0.6 V in size (Sivasubramani et al., VLSI Symposium 2007).", "limits": "There is no silicon channel, gate metal or fixed charge, and the layer was put at the interface by hand. The potentials have no explicit long-range electrostatics. PET-MAD's energies favour large dipoles more than r²SCAN's do, so it probably exaggerates differences between layers. The slab's free faces can set its gap. The melt's height is fixed by an assumed volume for each oxide, which the added thickness mostly repeats.", "note": "This is one small glass. Its step scatters from glass to glass by 0.6 to 1.2 V, depending on the layer, so only the mean of many is a prediction. A state's shares are as the DFT code divides it among the atoms, and another division would give other shares.", "zero_of_the_shifts": "The blank only adds HfO₂ to HfO₂, which should shift nothing, yet its vacuum step lies 0.26 ± 0.05 V from that of the stack with no layer, for an unknown cause. So the zero of these shifts is unsure by about that much, and those from the blank were mostly more negative than the measured ones.", "threshold_shift_of_all_cells_V": {"mean": -1.017, "standard_error": 0.077, "cells": 128, "mean_from_the_stack_with_no_layer": -0.752}, "r2SCAN": {"vacuum_step_hafnia_less_silica_eV": -0.53, "slab_gap_eV": 4.192, "highest_filled_state_shares": {"O": 0.95, "Si": 0.0, "Hf": 0.02, "La": 0.0, "Sr": 0.02}, "lowest_empty_state_shares": {"O": 0.62, "Si": 0.13, "Hf": 0.04, "La": 0.07, "Sr": 0.14}, "threshold_shift_V": -1.147, "largest_force_left_eV_per_angstrom": 0.052, "dopants": {"La": {"effective_coordination_number": 4.95, "oxygen_bond_angstrom": 2.363, "share_of_its_oxygens_on_Si": 0.36, "share_of_its_oxygens_on_Hf": 0.73}, "Sr": {"effective_coordination_number": 4.83, "oxygen_bond_angstrom": 2.506, "share_of_its_oxygens_on_Si": 0.52, "share_of_its_oxygens_on_Hf": 0.52}}, "Si_O_Si_bridges": 43, "oxygens_on_one_Si": 10, "O_O_bonds": 0}, "structure_from_the_learned_potentials": {"cell_angstrom": [10.5, 10.5, 29.0], "elements": "O O O O Si O O Si Si Si O O Si O O O O Si Si O O O O O Si Si O Si O O O O O Si Si Si O Si Si Si Si O O O O O O Si O O O O O O O O O O Si Si Si O O Si O O Si O O O Si O O O Hf O O Hf O O O Hf O O Hf O Hf Hf O O O O Hf Hf Hf O O O Hf Hf O O O O O O O Hf Hf Hf Hf O O Hf Hf O O O O Hf O O Hf Hf O Hf O Hf O O O Hf O O O O O O Hf O O O O O O O O La Sr Sr Sr La O O Sr O Sr O O O Sr", "tags": "01001011111001110110111010011010100000000111001001101010000100000110111021211212122221222112111221122222221111111222111112112112121212122222121111111111111111111", "positions_angstrom": [[6.782, 2.084, 7.408], [0.865, 6.769, 10.161], [2.41, 1.189, 8.206], [6.141, 0.869, 5.169], [1.23, 4.41, 12.009], [6.708, 7.78, 6.437], [9.867, 7.592, 15.287], [8.844, 1.269, 11.655], [0.027, 5.55, 9.656], [0.293, 8.744, 14.649], [0.162, 4.94, 13.092], [4.824, 8.987, 5.29], [7.979, 6.825, 6.855], [4.763, 3.989, 12.992], [6.875, 7.319, 10.281], [4.702, 6.421, 9.265], [10.348, 5.186, 8.091], [2.423, 0.43, 9.651], [8.388, 7.381, 9.783], [9.706, 1.882, 7.811], [1.455, 0.646, 10.956], [8.173, 10.398, 12.296], [8.945, 5.872, 10.15], [5.014, 4.557, 7.606], [5.088, 10.403, 10.866], [10.426, 5.354, 6.475], [1.465, 5.712, 6.023], [1.255, 1.485, 12.359], [2.132, 9.362, 9.269], [2.702, 5.34, 8.301], [0.41, 4.249, 10.582], [10.083, 3.88, 5.919], [7.883, 2.548, 11.709], [9.359, 0.531, 8.645], [7.016, 2.098, 5.796], [4.957, 0.007, 5.897], [5.346, 5.989, 5.347], [6.513, 0.741, 8.266], [1.21, 9.049, 7.929], [5.143, 7.518, 5.957], [9.977, 2.309, 6.265], [9.098, 8.496, 10.725], [2.555, 5.392, 12.052], [10.154, 1.649, 12.557], [9.336, 6.486, 5.98], [7.905, 10.429, 8.284], [3.833, 0.721, 10.272], [2.366, 6.455, 7.174], [0.948, 1.643, 5.93], [0.093, 10.083, 15.569], [6.209, 0.632, 9.889], [7.331, 5.355, 7.044], [10.256, 8.989, 13.036], [8.602, 1.874, 5.456], [4.165, 4.142, 10.341], [1.222, 7.476, 7.719], [6.362, 3.542, 5.396], [3.753, 7.246, 6.82], [2.174, 0.802, 6.61], [5.3, 7.256, 10.483], [5.979, 4.816, 6.325], [10.334, 9.829, 8.204], [5.356, 10.391, 7.495], [4.13, 4.898, 8.922], [1.809, 9.721, 6.582], [1.824, 8.248, 14.349], [4.13, 4.886, 11.87], [3.577, 0.885, 5.789], [9.4, 0.934, 10.181], [4.897, 6.375, 11.804], [8.764, 8.841, 12.33], [8.545, 7.534, 8.175], [7.732, 5.546, 22.005], [9.74, 9.12, 19.273], [2.48, 6.666, 22.301], [9.116, 4.909, 16.558], [6.382, 5.096, 16.429], [9.482, 1.414, 22.303], [9.396, 6.782, 20.199], [7.729, 8.073, 21.813], [7.734, 3.814, 14.204], [4.23, 4.082, 23.401], [4.222, 2.825, 21.818], [5.98, 8.038, 23.764], [2.479, 1.417, 22.303], [6.146, 2.114, 15.876], [5.982, 6.664, 22.296], [4.229, 9.331, 23.399], [2.482, 5.232, 23.831], [1.894, 3.368, 15.616], [0.489, 6.512, 18.066], [0.727, 8.072, 21.815], [7.874, 8.327, 19.649], [1.096, 1.608, 15.586], [4.085, 2.942, 19.709], [5.983, 5.23, 23.825], [0.728, 2.823, 21.82], [7.283, 9.893, 18.579], [5.932, 0.562, 17.468], [5.981, 1.414, 22.301], [9.481, 2.787, 23.773], [2.478, 8.039, 23.771], [5.98, 10.478, 23.828], [2.481, 10.48, 23.829], [4.23, 0.3, 22.009], [7.73, 2.822, 21.817], [5.974, 7.224, 20.054], [9.24, 5.585, 18.411], [7.832, 2.791, 19.716], [2.761, 0.365, 18.267], [4.066, 8.079, 19.488], [7.423, 4.68, 19.182], [4.552, 9.902, 18.707], [0.73, 9.328, 23.4], [7.731, 9.327, 23.398], [9.481, 10.477, 23.829], [4.447, 7.107, 17.86], [2.296, 3.869, 19.547], [7.786, 7.106, 18.029], [0.759, 7.748, 19.59], [5.869, 9.812, 16.016], [7.731, 0.298, 22.011], [5.978, 5.846, 18.219], [7.902, 3.316, 16.086], [9.479, 8.036, 23.767], [0.799, 2.66, 19.672], [2.538, 1.373, 20.137], [7.732, 4.08, 23.398], [5.995, 1.972, 20.166], [9.479, 5.23, 23.827], [9.577, 2.105, 15.908], [0.731, 4.079, 23.404], [4.24, 1.83, 17.997], [5.979, 2.79, 23.769], [2.117, 9.058, 18.858], [0.731, 0.296, 22.01], [0.732, 5.544, 22.011], [2.479, 2.789, 23.775], [9.482, 6.663, 22.298], [4.222, 8.074, 21.815], [2.683, 0.479, 16.287], [4.229, 5.548, 22.01], [0.932, 1.457, 17.968], [9.438, 1.532, 20.174], [1.86, 0.864, 13.711], [7.916, 7.677, 13.019], [1.899, 2.955, 12.21], [8.425, 4.787, 12.413], [1.754, 8.102, 11.712], [6.131, 2.051, 13.369], [0.76, 5.612, 15.566], [9.378, 0.236, 17.628], [2.526, 6.912, 20.223], [4.77, 8.787, 10.577], [7.506, 7.369, 15.474], [5.132, 0.066, 12.444], [4.277, 3.633, 16.206], [9.784, 3.85, 19.218], [4.755, 4.385, 18.62], [7.661, 1.955, 17.884], [3.809, 9.772, 14.586]]}, "structure_after_r2SCAN": {"cell_angstrom": [10.5, 10.5, 29.0], "elements": "O O O O Si O O Si Si Si O O Si O O O O Si Si O O O O O Si Si O Si O O O O O Si Si Si O Si Si Si Si O O O O O O Si O O O O O O O O O O Si Si Si O O Si O O Si O O O Si O O O Hf O O Hf O O O Hf O O Hf O Hf Hf O O O O Hf Hf Hf O O O Hf Hf O O O O O O O Hf Hf Hf Hf O O Hf Hf O O O O Hf O O Hf Hf O Hf O Hf O O O Hf O O O O O O Hf O O O O O O O O La Sr Sr Sr La O O Sr O Sr O O O Sr", "tags": "01001011111001110110111010011010100000000111001001101010000100000110111021211212122221222112111221122222221111111222111112112112121212122222121111111111111111111", "positions_angstrom": [[6.782, 2.084, 7.408], [0.882, 6.798, 10.15], [2.41, 1.189, 8.206], [6.141, 0.869, 5.169], [1.335, 4.43, 11.933], [6.708, 7.78, 6.437], [9.994, 7.622, 15.168], [8.911, 1.351, 11.613], [0.031, 5.588, 9.646], [0.444, 8.754, 14.542], [0.304, 4.955, 13.043], [4.824, 8.987, 5.29], [7.979, 6.825, 6.855], [4.847, 3.95, 12.981], [6.88, 7.425, 10.221], [4.696, 6.423, 9.265], [10.348, 5.186, 8.091], [2.432, 0.42, 9.635], [8.406, 7.439, 9.784], [9.706, 1.882, 7.811], [1.428, 0.649, 10.885], [8.267, 10.497, 12.302], [8.958, 5.93, 10.144], [5.014, 4.557, 7.606], [5.091, 10.364, 10.857], [10.426, 5.354, 6.475], [1.465, 5.712, 6.023], [1.312, 1.524, 12.269], [2.165, 9.354, 9.236], [2.702, 5.34, 8.301], [0.439, 4.284, 10.547], [10.083, 3.88, 5.919], [7.913, 2.593, 11.57], [9.359, 0.531, 8.645], [7.016, 2.098, 5.796], [4.957, 0.007, 5.897], [5.346, 5.989, 5.347], [6.513, 0.741, 8.266], [1.21, 9.049, 7.929], [5.143, 7.518, 5.957], [9.977, 2.309, 6.265], [9.131, 8.576, 10.678], [2.666, 5.4, 11.973], [10.223, 1.79, 12.479], [9.336, 6.486, 5.98], [7.905, 10.429, 8.284], [3.823, 0.69, 10.308], [2.366, 6.455, 7.174], [0.948, 1.643, 5.93], [0.376, 10.074, 15.488], [6.191, 0.61, 9.874], [7.331, 5.355, 7.044], [10.36, 9.06, 12.955], [8.602, 1.874, 5.456], [4.241, 4.11, 10.315], [1.222, 7.476, 7.719], [6.362, 3.542, 5.396], [3.753, 7.246, 6.82], [2.174, 0.802, 6.61], [5.326, 7.248, 10.474], [5.979, 4.816, 6.325], [10.334, 9.829, 8.204], [5.356, 10.391, 7.495], [4.13, 4.898, 8.922], [1.809, 9.721, 6.582], [1.946, 8.191, 14.19], [4.23, 4.846, 11.849], [3.577, 0.885, 5.789], [9.444, 0.943, 10.16], [5.037, 6.311, 11.782], [8.85, 8.936, 12.288], [8.545, 7.534, 8.175], [8.1, 5.529, 21.774], [10.086, 9.097, 19.122], [2.849, 6.648, 22.071], [9.466, 4.835, 16.362], [6.698, 5.123, 16.196], [9.851, 1.396, 22.072], [9.762, 6.745, 19.971], [8.098, 8.055, 21.582], [7.953, 3.641, 14.067], [4.599, 4.064, 23.171], [4.59, 2.808, 21.588], [6.349, 8.02, 23.534], [2.848, 1.399, 22.072], [6.412, 2.094, 15.76], [6.351, 6.646, 22.066], [4.598, 9.313, 23.169], [2.852, 5.214, 23.601], [2.173, 3.395, 15.43], [0.834, 6.513, 17.822], [1.096, 8.054, 21.585], [8.232, 8.285, 19.438], [1.375, 1.644, 15.473], [4.45, 2.925, 19.487], [6.352, 5.212, 23.595], [1.097, 2.805, 21.59], [7.622, 9.821, 18.327], [6.25, 0.551, 17.281], [6.35, 1.397, 22.071], [9.85, 2.769, 23.543], [2.846, 8.021, 23.54], [6.349, 10.461, 23.598], [2.85, 10.463, 23.599], [4.598, 0.282, 21.779], [8.098, 2.804, 21.587], [6.324, 7.191, 19.838], [9.593, 5.568, 18.18], [8.197, 2.785, 19.51], [3.09, 0.357, 18.061], [4.426, 8.069, 19.262], [7.776, 4.643, 18.923], [4.883, 9.907, 18.516], [1.099, 9.31, 23.17], [8.1, 9.309, 23.168], [9.85, 10.459, 23.599], [4.843, 7.142, 17.614], [2.671, 3.872, 19.343], [8.14, 7.074, 17.822], [1.124, 7.723, 19.361], [6.138, 9.781, 15.824], [8.1, 0.28, 21.781], [6.331, 5.824, 17.998], [8.206, 3.278, 15.957], [9.848, 8.018, 23.537], [1.169, 2.686, 19.463], [2.888, 1.365, 19.918], [8.101, 4.063, 23.168], [6.359, 1.942, 19.94], [9.848, 5.212, 23.597], [9.87, 2.096, 15.754], [1.1, 4.061, 23.174], [4.562, 1.82, 17.788], [6.348, 2.772, 23.539], [2.464, 9.031, 18.605], [1.1, 0.278, 21.78], [1.101, 5.527, 21.781], [2.848, 2.772, 23.544], [9.851, 6.646, 22.068], [4.591, 8.057, 21.585], [3.013, 0.487, 16.081], [4.598, 5.531, 21.78], [1.295, 1.496, 17.753], [9.805, 1.513, 19.933], [1.955, 0.863, 13.569], [7.963, 7.806, 12.964], [2.004, 2.969, 12.068], [8.562, 4.763, 12.381], [1.849, 8.162, 11.641], [6.273, 1.975, 13.315], [1.041, 5.683, 15.368], [9.727, 0.242, 17.537], [2.893, 6.902, 19.988], [4.713, 8.752, 10.593], [7.6, 7.638, 15.395], [5.211, 0.011, 12.426], [4.561, 3.665, 15.994], [10.138, 3.86, 19.053], [5.107, 4.372, 18.396], [7.987, 1.917, 17.699], [4.008, 9.632, 14.477]]}, "run_times": ["melt and quench of 2 cells with the learned potential PET-MAD, 64 runs (161 atoms): 2,054 to 5,359 s each on 4 vCPUs (AMD EPYC, Intel Xeon).", "r²SCAN relaxation, 128 runs (161 atoms): 134 to 1,491 s each on 16 vCPUs (AMD EPYC, Intel Xeon).", "HSE06 single point, 4 runs (161 atoms): 350 to 534 s each on 16 vCPUs (AMD EPYC)."]}